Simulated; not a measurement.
{"formula": "LiHgPu2O8", "space_group": "Cmmm", "property": "Bader charges", "method": {"name": "r²SCAN+U (U = 1 eV on Pu), with Bader's analysis of the density", "program": "our DFT code", "known_error": "In our tests on over 100 crystals, our DFT code's and VASP's mean charges of an element differed by 0.01 e in the median, and by about 0.3 e at most, in perchlorates, where our DFT code's match a calculation with all the electrons."}, "notes": ["Sites are numbered by element in the order of the structure's list, and are given only where an element's atoms differ by 0.05 e or more.", "A Bader charge is not an oxidation state: in a salt it's usually smaller, and in an alloy it also counts how the atoms share the space.", "Our own script averages the atoms' charges, and gives any maximum of the density on a bond between two like atoms of a non-metal or metalloid to those atoms.", "The values leave out spin–orbit coupling.", "The remaining notes are on the crystal's structure and ground state.", "r²SCAN+U can choose the wrong magnetic order, or give one to a crystal that really has none."], "caution": "The crystal's structure or ground state is in some doubt; see the notes after the results.", "structure": {"cell": {"a": 6.616, "b": 7.098, "c": 7.109}, "sites": [["Li", "2a", 0, 0, 0], ["Hg", "2d", 0, 0, 0.5], ["Pu", "4l", 0, 0.5, 0.2386], ["O", "4g", 0.3028, 0, 0], ["O", "4h", 0.3057, 0, 0.5], ["O", "8n", 0, 0.2464, 0.2328]], "relaxed_in": "r²SCAN+U (U = 1 eV on Pu)", "starting_structure": "a calculated one from the Alexandria database"}, "values": {"mean_charges_e": {"Li": 0.93, "Hg": 1.16, "Pu": 2.75, "O": -0.95}, "charges_of_unlike_sites_e": {"O1": -1.03, "O2": -1.03, "O3": -0.86}, "mean_basin_volumes_Å3": {"Li": 3.6, "Hg": 19.1, "Pu": 14.2, "O": 14.5}}, "ground_state": {"method": "r²SCAN+U", "program": "our DFT code", "energy_above_hull_meV_per_atom": 127, "magnetic_order": "ferromagnetic", "kind_of_order_is_decided_in_this_method": false}, "notes_on_the_results": {"notes": ["The remaining notes are on the crystal's structure and ground state.", "The ground state's moments on plutonium are the spins alone, without the orbital moments that spin–orbit coupling brings. The real moments on plutonium, and their order, may be quite different, or they may vanish.", "The magnetic order is undecided, since the lowest states are too close to rank with confidence.", "The gap depends on the order: in r²SCAN+U and on the same k-points, another state, with opposed spins and no net moment, has a gap that is 0.11 eV wider."]}, "run_times": {"this_property": ["Our DFT code, r²SCAN+U single point with Bader charges (12 atoms, 216 k-points, spin-polarised): 85 s on 4 vCPUs (Intel Xeon)."]}}